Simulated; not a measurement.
{"formula": "Mg2Pd8Sb", "space_group": "Immm", "property": "orbital make-up of the electronic states", "method": {"name": "r²SCAN, with Löwdin's projections of the states", "program": "our DFT code", "known_error": "In our tests on 61 crystals, our DFT code and VASP agreed within 0.05 eV on a centre and 1 point on a share nine times in ten, but another choice of orbitals often changes a share by 10 to 60% of itself, and typically moves a centre by 0.1 eV, or by 0.3 for an early metal's d and 0.7 for a metal's p."}, "notes": ["Our DFT code projects the states on free atoms' orbitals, made orthogonal by Löwdin's method, and our own script averages over energy, so counts and shares are approximate.", "A shell's centre is the mean energy of the middle 80% of its filled states, over all its element's atoms, and its marks are the means around their 10% and 90% points. Its count includes its share of the bonds, so a formally empty shell has one too.", "Energies are from the Fermi level, and states are counted down to −12 eV, or −17 for Sb 5s and Sb 5p. A shell may have gaps between its marks, so its centre is a mean and needn't be a level. Weight in a distant band can pull a mark far out, and the centre too.", "Densities of states are of both spins, and are converged to about 5%, except beside narrow peaks and in dips. Those at the Fermi level are averaged over about 0.1 eV, so beside a steep edge they take in its tail.", "The rest of the states lies in shells that aren't named, such as most elements' outer s, or in no orbital, as between the atoms. Most metals' empty p shells aren't projected on, so their neighbours' counts and shares take in part of that weight.", "These states are calculated without spin–orbit coupling, which would split Sb 5p."], "structure": {"cell": {"a": 4.488, "b": 5.846, "c": 13.639}, "sites": [["Mg", "4i", 0, 0, 0.1877], ["Pd", "4g", 0, 0.236, 0], ["Pd", "4j", 0.5, 0, 0.3229], ["Pd", "8l", 0, 0.2662, 0.3522], ["Sb", "2c", 0.5, 0.5, 0]], "relaxed_in": "r²SCAN", "starting_structure": "a calculated one from the Alexandria database"}, "values": {"filled_shells": {"Pd 4d": {"electrons_per_atom": 9.5, "centre_eV": -2.67, "lower_mark_eV": -4.4, "upper_mark_eV": -1.0}, "Sb 5s": {"electrons_per_atom": 1.5, "centre_eV": -10.37, "lower_mark_eV": -11.1, "upper_mark_eV": -3.1}, "Sb 5p": {"electrons_per_atom": 3.2, "centre_eV": -4.54, "lower_mark_eV": -6.0, "upper_mark_eV": -0.8}}, "states_at_the_fermi_level_per_eV_per_atom": 0.32, "mean_states_per_eV_per_atom_in_ranges_from_the_fermi_level": {"−1.5 to 0 eV": 1.07, "−0.3 to 0 eV": 0.31, "0 to 0.3 eV": 0.3, "0 to 1.5 eV": 0.31}, "shares_at_the_fermi_level_percent": {"Pd 4d": 52, "Sb 5p": 14, "Sb 5s": 2, "the rest": 32}, "states_at_the_fermi_level_per_eV_per_atom_of_its_element": {"Pd 4d": 0.23, "Sb 5s": 0.058, "Sb 5p": 0.5}}, "ground_state": {"method": "r²SCAN", "program": "our DFT code", "energy_above_hull_meV_per_atom": 55, "magnetic_order": "none"}, "notes_on_the_results": {"notes": ["Within 1.5 eV of the Fermi level the density of states, per eV and atom and averaged over about 0.1 eV, is highest (1.86) at −1.25 eV. Within 1.5 eV of the Fermi level it is lowest (0.25) at +1.40 eV.", "The remaining notes are on the crystal's structure and ground state.", "Another structure of this formula, one from Alexandria in space group C2/m, lies 30 meV per atom below the crystal."]}, "run_times": {"this_property": ["Our DFT code, r²SCAN single point with density of states (11 atoms, 8×8×8 k-mesh, 16×16×16 k-mesh for the density of states): 80 s on 16 vCPUs (Intel Xeon)."]}}